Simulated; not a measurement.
{"formula": "Ca5Al2P6", "space_group": "Pbam", "property": "dielectric response", "method": {"name": "r²SCAN perturbation theory, at 0 K", "program": "dft", "known_error": "In our tests against measurements, in r²SCAN, electronic permittivities of main-group and closed-shell compounds were typically 4% too high (65 crystals), and static ones under 20 were 4% off (85, mostly measured at room temperature)."}, "notes": ["In our tests on crystals that have gaps under 1.5 eV and no Pb or Bi, the electronic permittivity was up to 40% off.", "The indices and the reflectance, at normal incidence, hold well below the gap and above the vibrations, and the polarisability is by Clausius and Mossotti's relation. A single permittivity is a mean over directions, and the single index and the reflectance follow from the mean electronic permittivity. The principal indices are listed lowest first, and the birefringence is their spread.", "Tensors have x along a and y in the plane of a and b, and a Born tensor is that of the atom at its site's listed position, with a row for each direction of the field. An element's sites are numbered in the structure's order.", "The listed frequencies are harmonic, at Γ and transverse, with each degenerate set given once. Stability away from Γ wasn't calculated."], "caution": "Some of these results are doubtful; see the notes after them.", "values": {"static_permittivity": 15.6, "electronic_permittivity": 8.41, "ionic_permittivity": 7.15, "refractive_index": 2.9, "principal_refractive_indices": [2.83, 2.91, 2.956], "birefringence": 0.127, "reflectance_below_the_gap": 0.237, "electronic_polarisability_Å3_per_formula_unit": 48.5, "static_permittivity_tensor": [[15.2, 0, 0], [0, 16.6, 0], [0, 0, 14.8]], "electronic_permittivity_tensor": [[8.01, 0, 0], [0, 8.74, 0], [0, 0, 8.47]], "born_charges_e": [{"site": "Ca1", "mean": 2.62, "tensor": [[2.76, 0.59, 0], [0.09, 2.91, 0], [0, 0, 2.19]]}, {"site": "Ca2", "mean": 2.2, "tensor": [[2.46, -0.57, 0], [-0.93, 2.04, 0], [0, 0, 2.11]]}, {"site": "Ca3", "mean": 2.35, "tensor": [[2.3, 0.03, 0], [0.01, 2.25, 0], [0, 0, 2.52]]}, {"site": "Al", "mean": 2.12, "tensor": [[2.14, -0.14, 0], [0.35, 1.75, 0], [0, 0, 2.48]]}, {"site": "P1", "mean": -2.72, "tensor": [[-2.78, -0.05, 0], [-0.27, -2.7, 0], [0, 0, -2.69]]}, {"site": "P2", "mean": -2.19, "tensor": [[-2.27, -0.27, 0], [-0.35, -1.98, 0], [0, 0, -2.31]]}, {"site": "P3", "mean": -3.08, "tensor": [[-3.24, -0.3, 0], [0.04, -2.82, 0], [0, 0, -3.19]]}], "infrared_active_frequencies_cm-1": [95, 103, 105, 135, 144, 149, 150, 161, 167, 170, 178, 181, 194, 199, 201, 206, 209, 220, 231, 232, 250, 254, 257, 271, 283, 292, 310, 328, 331, 383, 406, 417], "permittivity_that_each_adds": [0.17, 0.05, 0.11, 0.04, 0.24, 0.04, 0.01, 0.0, 0.06, 0.03, 0.73, 0.02, 0.2, 0.35, 0.05, 0.03, 0.65, 0.32, 0.15, 0.95, 1.26, 0.01, 0.38, 0.01, 0.25, 0.26, 0.05, 0.02, 0.03, 0.37, 0.15, 0.15], "other_optical_frequencies_cm-1": [85, 88, 89, 92, 108, 110, 124, 125, 132, 134, 151, 153, 161, 164, 166, 171, 175, 178, 179, 182, 198, 205, 208, 227, 236, 236, 245, 246, 247, 248, 270, 271, 289, 303, 341, 348, 383, 383, 385, 405, 408, 415, 448], "highest_polar_longitudinal_frequency_cm-1": 431}, "structure": {"cell": {"a": 11.111, "b": 12.765, "c": 4.026}, "sites": [["Ca", "2a", 0, 0, 0], ["Ca", "4g", 0.0891, 0.2536, 0], ["Ca", "4g", 0.1782, 0.5101, 0], ["Al", "4h", 0.1707, 0.7115, 0.5], ["P", "4g", 0.1592, 0.8134, 0], ["P", "4h", 0.0139, 0.4121, 0.5], ["P", "4h", 0.1594, 0.1008, 0.5]], "relaxed_in": "r²SCAN", "starting_structure": "a calculated one from the Alexandria database"}, "ground_state": {"method": "r²SCAN", "program": "dft", "energy_above_hull_meV_per_atom": 12, "magnetic_order": "none"}, "notes_on_the_results": {"notes": ["The k-mesh may be coarse for the vibrations. It wasn't refined further, since a small error in their forces would change the static permittivity by under 4%.", "The least direct gap is only 0.81 eV in r²SCAN, whose gaps are usually too narrow, so the electronic permittivity and the figures that grow with it may be too large. In our tests r²SCAN's ε∞ was 7% above measurement in GaAs, but 29% in Cu₂O, whose band edge has d states.", "Of the 7.15 that the ions add to the mean permittivity, 1.26 comes from the vibration at 250 cm⁻¹ (kinetic energy 74% P and 26% Ca), 0.95 from that at 232 cm⁻¹ (56% P and 42% Ca) and 0.73 from that at 178 cm⁻¹ (66% P and 28% Ca). The lowest vibration that adds 0.1 or more is at 95 cm⁻¹ (71% Ca and 27% P), and adds 0.17. The polar vibrations' mean frequency, weighted by what each adds and taken over inverse squares, is 204 cm⁻¹.", "The lowest optical vibration's kinetic energy is 43% Ca, 42% P and 15% Al, and the highest one's 52% Al and 44% P.", "The structure's symmetry forbids piezoelectricity.", "The remaining notes are on the crystal's structure and ground state.", "At its size, the gap in r²SCAN is typically 20 to 40% too narrow, by our tests, and can be under half the real one."]}, "run_times": {"this_property": ["r²SCAN DFPT Γ-point phonons, permittivity and Born charges with their ground state (26 atoms, 48 k-points, 144-point k-mesh for the density and further k-points of its own for the field's response): 5.3 min on 16 vCPUs (AMD EPYC)."]}}